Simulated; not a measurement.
{"formula": "AlTeI", "space_group": "C2/m", "property": "Bader charges", "method": {"name": "r²SCAN+rVV10, with Bader's analysis of the density", "program": "our DFT code", "known_error": "In our tests on over 100 crystals, our DFT code's and VASP's mean charges of an element differed by 0.01 e in the median, and by about 0.3 e at most, in perchlorates, where our DFT code's match a calculation with all the electrons."}, "notes": ["A Bader charge is not an oxidation state: in a salt it's usually smaller, and in an alloy it also counts how the atoms share the space.", "Our own script averages the atoms' charges, and gives any maximum of the density on a bond between two like atoms of a non-metal or metalloid to those atoms.", "The values leave out spin–orbit coupling.", "The remaining notes are on the crystal's structure and ground state.", "The gap in r²SCAN+rVV10 is typically 20 to 30% too narrow, by our tests.", "With spin–orbit coupling a gap in r²SCAN+rVV10 is usually too narrow, so it needn't be nearer the real one than the gap without."], "caution": "The crystal's structure or ground state is in some doubt; see the notes after the results.", "values": {"mean_charges_e": {"Al": 2.05, "Te": -1.31, "I": -0.73}, "mean_basin_volumes_Å3": {"Al": 8.0, "Te": 48.4, "I": 51.5}}, "structure": {"cell": {"a": 15.745, "b": 4.131, "c": 7.413, "beta": 116.35}, "sites": [["Al", "4i", 0.1798, 0, 0.0552], ["Te", "4i", 0.3686, 0, 0.1987], ["I", "4i", 0.1162, 0, 0.3092]], "relaxed_in": "r²SCAN+rVV10", "starting_structure": "a calculated one from the Open Quantum Materials Database"}, "ground_state": {"method": "r²SCAN+rVV10", "program": "our DFT code", "energy_above_hull_meV_per_atom": 0, "magnetic_order": "none"}, "repeats": [{"of": "Bader's analysis", "report": ["The program critic2 divided VASP's r²SCAN+rVV10 density of our DFT code's structure among the atoms by Bader's method.", "Bader charges, in e, as each element's mean: Al +2.00, Te −1.28 and I −0.72."]}], "notes_on_the_results": {"notes": ["The remaining notes are on the crystal's structure and ground state.", "The crystal's relaxation moved far from the starting structure."]}, "run_times": {"this_property": ["Our DFT code, r²SCAN+rVV10 single point with Bader charges (6 atoms, 200 k-points): 19 s on 4 vCPUs (Intel Xeon)."]}}